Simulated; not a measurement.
{"title": "InCH₃(g) → InCH₃*, on GaAs(110)", "sort": "adsorption of a growth species", "process": "epitaxy on GaAs from the vapour, or its doping, pretreatment or contamination", "equation": "InCH₃(g) → InCH₃*", "surface": "GaAs(110): unreconstructed, and the face of cleavage rather than the usual one of growth. It is clean. In the equation, * marks a group on the surface.", "molecules": ["monomethylindium"], "series": [{"series": "adsorption of a growth species, as the reaction changes (crystal: GaAs; face: (110); cover: none)", "what_changes": "the reaction", "here": "InCH₃(g) → InCH₃*"}, {"series": "adsorption of a growth species, as the face changes (reaction: InCH₃(g) → InCH₃*; crystal: GaAs; cover: none)", "what_changes": "the face", "here": "(110)"}, {"series": "adsorption of a growth species, as the crystal changes (reaction: InCH₃(g) → InCH₃*; face: (110); cover: none)", "what_changes": "the crystal", "here": "GaAs"}], "method": {"slab": "The slab has 5 atomic layers, and was built at the bulk's r²SCAN+rVV10 lattice constants. Its lowest layer is held, as is the underside's ending of H. The top's reconstruction and cover were chosen, and weren't tested against others. For this record DFT relaxed all but the 24 held atoms of the slab's 72 (Ga₃₀As₃₀H₁₂), in a periodic cell of 11.98 by 11.30 Å at 90° (1.35 nm²) that is 27.5 Å high.", "dft": "Plane-wave PAW DFT in our DFT code, with a cutoff of 510 eV (around which the plane waves fade out), a 2×2 mesh of k-points shifted from Γ by 0.5 and 0.5 of a step, Gaussian smearing of 0.02 eV and a dipole correction. Each gas is one molecule in a box, at the same cutoff. Structures were converged on r²SCAN+rVV10's own forces, to 0.03 eV/Å unless a doubt says otherwise, by our optimiser, in which a learned potential only chooses the next point. Each energy is then a single point with a search for lower electronic states, magnetic ones included. The values in HSE06-D3(BJ), rev-vdW-DF2, RPBE and ωB97M-V are such single points on r²SCAN+rVV10's structures, and not those methods' own minima or saddles. RPBE has no dispersion term, so can put a state that dispersion binds, as it does a large adsorbed molecule, far too high.", "search": "Where a state's sites or forms were searched, that was done with the potential PET-MAD (PET-MAD-S 1.6, learned from r²SCAN without spin), with D3(BJ) added. DFT relaxed the lowest few, and its lowest is given, passing over any that were seen to have split or swapped atoms. A lower form may exist."}, "known_errors": ["This sort of step hasn't been checked against measurements. Where 17 of our saddles' energies from the gas were set against experiments, mostly for small molecules on silicon and metals, r²SCAN+rVV10 was off by 0.38 eV on average (70% of their mean size), and too low in 16. On the same structures the error was 0.30 eV (55%) in rev-vdW-DF2, 0.28 eV (51%) in RPBE.", "On our structures, mostly of non-metals, VASP's single points repeated 133 of r²SCAN+rVV10's barriers to 0.008 eV on average (1% of their mean size), and 159 reaction energies to 0.012 eV (1%). A finer k-mesh moved such values by under 0.01 eV on average (under 1%), and by 0.17 eV at most.", "Energies are electronic ones, extrapolated to no smearing, with no zero-point, thermal or entropy terms and no spin–orbit coupling. They hold for this slab and coverage, and the slab's size wasn't varied for this case."], "values": [{"quantity": "adsorption energy", "definition": "The energy with the molecule in the lowest place that was found, less that of the surface and the molecule apart, so it's negative where it binds. No path from the gas was calculated.", "eV": {"r²SCAN+rVV10": -1.94, "HSE06-D3(BJ)": -2.01, "rev-vdW-DF2": -1.62, "RPBE": -1.09, "ωB97M-V": -1.7}, "agreement": "The slab's 4 methods with dispersion agree on the sign, and span 0.39 eV, or 20% of r²SCAN+rVV10's value. RPBE, without dispersion, has the same sign as r²SCAN+rVV10."}], "states": {"about": "All of these are r²SCAN+rVV10's, unless a key names another method. An atom's number is its place in the cell, and a bonded neighbour is any atom within about 1.3 times the sum of the covalent radii, which at a saddle can be a mere contact. A slab's gap and edges are those of the whole thin slab at its k-points, surface states and underside included, so they aren't the material's own. Those points omit Γ, so they can overstate even the slab's gap, and serve only to compare states. Where a molecule has no bound empty level, its LUMO is a state of its box. The dipole is the whole cell's, and is positive where its positive end is on top.", "each": [{"state": "the surface", "formula": "Ga₃₀As₃₀H₁₂", "forms_relaxed_by_dft": 1, "gap_eV": {"r²SCAN+rVV10": 1.73, "HSE06-D3(BJ)": 2.12}, "band_edges_from_the_vacuum_eV": {"r²SCAN+rVV10": {"highest_filled": -5.48, "lowest_empty": -3.75}, "HSE06-D3(BJ)": {"highest_filled": -5.65, "lowest_empty": -3.54}}, "dipole_e_Å": -0.12}, {"state": "InCH₃ in the gas", "formula": "InCH₃", "bonded_neighbours_Å": {"In1": "C2 2.23", "C2": "H4 1.09, H5 1.09, H3 1.09, In1 2.23"}, "bader_charges_e": {"In1": 0.51, "C2": -0.44}, "homo_lumo_gap_eV": {"r²SCAN+rVV10": 2.76, "HSE06-D3(BJ)": 3.22}}, {"state": "InCH₃ on the surface", "formula": "Ga₃₀InAs₃₀CH₁₅", "forms_relaxed_by_dft": 2, "bonded_neighbours_Å": {"In73": "C74 2.17, Ga11 2.67, As2 3.06, As3 3.06", "C74": "H77 1.09, H76 1.09, H75 1.09, In73 2.17"}, "bader_charges_e": {"In73": 0.72, "C74": -0.37}, "gap_eV": {"r²SCAN+rVV10": 1.74, "HSE06-D3(BJ)": 2.12}, "band_edges_from_the_vacuum_eV": {"r²SCAN+rVV10": {"highest_filled": -5.18, "lowest_empty": -3.44}, "HSE06-D3(BJ)": {"highest_filled": -5.37, "lowest_empty": -3.24}}, "dipole_e_Å": 0.1, "positions_Å": "As2 4.05 1.13 15.40; As3 7.93 1.13 15.40; Ga11 5.99 -2.88 15.23; In73 5.99 -0.75 16.84; C74 5.99 0.34 18.72; H75 5.10 0.07 19.28; H76 6.87 0.07 19.29; H77 5.99 1.41 18.52"}]}, "run_times": ["relaxations with the learned potential PET-MAD and D3(BJ) (77 atoms): 111 s on 8 vCPUs (AMD EPYC).", "r²SCAN+rVV10 relaxation in our DFT code, with the learned potential PET-MAD choosing the steps, 3 runs (72 to 77 atoms): 116 to 164 s each on 16 vCPUs (AMD EPYC, AMD EPYC 9755).", "r²SCAN+rVV10 single point in our DFT code, with a search for lower electronic states, 3 runs (72 to 77 atoms): 203 to 370 s each on 16 vCPUs (Intel Xeon).", "rev-vdW-DF2 single point in our DFT code, with a search for lower electronic states, 2 runs (72 to 77 atoms): 192 to 290 s each on 16 vCPUs (Intel Xeon, Intel Xeon Platinum 8488C).", "RPBE single point in our DFT code, with a search for lower electronic states, 2 runs (72 to 77 atoms): 90 to 100 s each on 16 vCPUs (AMD EPYC).", "HSE06-D3(BJ) single point in our DFT code, with a search for lower electronic states (72 atoms): 558 s on 16 vCPUs (AMD EPYC).", "ωB97M-V single point in our DFT code, with a search for lower electronic states (72 atoms): 5,041 s on 16 vCPUs (Intel Xeon).", "r²SCAN+rVV10 relaxation of a molecule in our DFT code, with the learned potential PET-MAD choosing the steps (5 atoms): 15 s on 8 vCPUs (AMD EPYC).", "r²SCAN+rVV10 single point of a molecule in our DFT code, with a search for lower electronic states (5 atoms): 22 s on 8 vCPUs (AMD EPYC).", "rev-vdW-DF2 single point of a molecule in our DFT code, with a search for lower electronic states (5 atoms): 11 s on 8 vCPUs (AMD EPYC).", "RPBE single point of a molecule in our DFT code, with a search for lower electronic states (5 atoms): 6 s on 8 vCPUs (AMD EPYC).", "HSE06-D3(BJ) single point of a molecule in our DFT code, with a search for lower electronic states (5 atoms): 13 s on 8 vCPUs (AMD EPYC).", "ωB97M-V single point of a molecule in our DFT code, with a search for lower electronic states (5 atoms): 35 s on 8 vCPUs (AMD EPYC).", "HSE06-D3(BJ) single point in our DFT code, with a search for lower electronic states (77 atoms): 24 s on one H100.", "ωB97M-V single point in our DFT code, with a search for lower electronic states (77 atoms): 73 s on one H100."]}